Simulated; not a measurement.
{"formula": "As2Se3", "space_group": "P2_1/c", "property": "core-level shift in X-ray photoemission", "of": {"line": "As 3d", "reference": "arsenic, in space group 166"}, "method": {"name": "r²SCAN without spin–orbit coupling, with a core electron taken out of one atom in a supercell of 60 atoms, and the valence electrons relaxed (ΔSCF). Our own script subtracts the reference crystal's result", "program": "VASP 6.6.1, with our DFT code and pydefect 0.10.1 for a charged supercell's images", "known_error": "In our tests on 31 lines of mostly covalent crystals with a gap and no oxygen or halogen, it missed the measured shifts by 0.3 eV on average, usually too high, and by about 0.9 in diamond, AlN and ZnS, while in ionic oxides most shifts were about 1 eV too high."}, "notes": ["The hole leaves the supercell charged. The screening part includes a correction of +0.20 eV for its periodic images, with the electrons' permittivity of 7.0 to 11.2 that our DFT code gives in r²SCAN.", "Counted from the valence band's top, as the known error's measurements of such crystals are too, a shift tells as much of that top as of the atom's charge. Counted from the Fermi level, as most spectra are, the line would lie higher by up to that top's real distance from the conduction band. The top is r²SCAN's, whose error differs between kinds of state, so a small shift between two crystals with unlike tops may be the functional's.", "The sites of As are numbered as the structure lists them, and a value without a site is the mean over its atoms.", "A positive shift is a higher binding energy than the reference's. The initial-state part is from the level's depth in the ground state, and the screening part is positive where the hole is screened less well than in the reference. Satellites, vibrations and surfaces are left out.", "The level's depth is from the crystal's own cell, and the screening part from two runs of the supercell with the same settings, with the hole and without. There the hole's atom is a species of its own, and the others may have softer PAW files.", "The reference was calculated at its measured structure.", "The remaining notes are on the crystal's structure and ground state.", "The gap in r²SCAN+rVV10 is typically 20 to 30% too narrow, by our tests."], "caution": "Some of these results are doubtful; see the notes after them.", "structure": {"cell": {"a": 4.327, "b": 10.001, "c": 12.799, "beta": 109.23}, "sites": [["As", "4e", 0.1074, 0.1756, 0.4892], ["As", "4e", 0.374, 0.1972, 0.7646], ["Se", "4e", 0.1291, 0.6195, 0.5972], ["Se", "4e", 0.3164, 0.0914, 0.3468], ["Se", "4e", 0.4409, 0.7022, 0.3782]], "relaxed_in": "r²SCAN+rVV10", "starting_structure": "a measured one from the Crystallography Open Database"}, "values": {"binding_energy_from_the_valence_band_top_eV": 41.58, "binding_energy_shift_eV": -0.12, "initial_state_part_eV": -0.55, "screening_part_eV": 0.43, "binding_energy_from_the_valence_band_top_by_site_eV": {"As1": 41.6, "As2": 41.56}, "binding_energy_shift_by_site_eV": {"As1": -0.1, "As2": -0.14}, "initial_state_part_by_site_eV": {"As1": -0.52, "As2": -0.58}, "screening_part_by_site_eV": {"As1": 0.42, "As2": 0.44}, "counted_from": "the valence band's top", "reference_counted_from": "the Fermi level"}, "ground_state": {"method": "r²SCAN+rVV10", "program": "our DFT code", "energy_above_hull_meV_per_atom": 0, "magnetic_order": "none"}, "notes_on_the_results": {"notes": ["In the supercell of the reference, arsenic, the hole raises the Fermi level by 0.2 eV, so these energies may all be too low by up to that much."]}, "run_times": {"this_property": ["Our DFT code, r²SCAN DFPT permittivity and Born charges with their ground state (20 atoms, 40 k-points, further k-points of its own for the field's response): 2.4 min on 16 vCPUs (AMD EPYC).", "pydefect, image-charge correction: 1 s on 4 vCPUs (AMD EPYC).", "Its runs, timed or not, include those on its reference."]}}